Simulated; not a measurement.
{"formula": "ZnNiTe", "space_group": "R3m", "property": "one free layer's structure and bands, and the energy to peel it off the crystal", "method": {"name": "r²SCAN+rVV10", "program": "dft", "known_error": "In our tests its exfoliation energies lay within the wide scatter of measurements for three crystals and 35% under the one measurement for a fourth, and of gapless layers only graphene has been compared, whose work function it put 0.3 eV too low."}, "notes": ["The layer is polar, so its work functions are for its lower face and then its upper one, by the heights in its structure.", "The layer's values leave out spin–orbit coupling.", "The shortest contact between the crystal's layers is Te–Te.", "The layer was relaxed with about 14 Å of vacuum between its images, keeping its symmetry, and wasn't tested for distortions or unstable vibrations. Its cell is converged to about 0.3% by its stress, with any steps made between relaxations in fixed cells.", "The space group and the ground state are the bulk crystal's, as are the sizes of the errors in the later notes, though their warnings about the method hold for the layer too."], "caution": "Some of these results are doubtful; see the notes after them.", "structure": {"free_layer": {"layer_group_in_its_standard_setting": "p3m1", "cell": {"a": 4.043, "b": 4.043, "gamma": 120.0}, "columns": ["element", "x", "y", "height_Å"], "atoms": [["Zn", 0.6667, 0.3333, -1.119], ["Zn", 0.3333, 0.6667, 0.443], ["Ni", 0.0, 0.0, 0.009], ["Ni", 0.6667, 0.3333, 1.401], ["Te", 0.0, 0.0, -2.491], ["Te", 0.0, 0.0, 2.491]], "relaxed_in": "r²SCAN+rVV10"}, "bulk_crystal": {"cell": {"a": 4.043, "c": 24.658}, "sites": [["Zn", "3a", 0, 0, 0], ["Zn", "3a", 0, 0, 0.2701], ["Ni", "3a", 0, 0, 0.372], ["Ni", "3a", 0, 0, 0.6487], ["Te", "3a", 0, 0, 0.5471], ["Te", "3a", 0, 0, 0.7499]], "relaxed_in": "r²SCAN+rVV10", "starting_structure": "a calculated one from the Alexandria database"}}, "values": {"exfoliation_energy_meV_per_Å2": 23.7, "exfoliation_energy_meV_per_atom": 56, "exfoliation_energy_from_a_better_stacking_meV_per_Å2": 24.9, "layer_band_gap_eV": 0.0, "layer_states_at_fermi_level_per_eV_per_atom": 0.59, "layer_work_function_eV": [4.82, 4.42], "layer_step_in_vacuum_level_eV": 0.4, "layer_magnetic_order": "none", "layer_thickness_between_outermost_nuclei_Å": 4.98, "layer_strain_when_freed_percent": 0.0, "layer_spacing_in_the_crystal_Å": 8.22, "shortest_contact_between_layers_Å": 3.98}, "ground_state": {"method": "r²SCAN+rVV10", "program": "dft", "energy_above_hull_meV_per_atom": 73, "magnetic_order": "none"}, "notes_on_the_results": {"notes": ["By an estimate from runs of rigid layers, the crystal would gain 1.2 meV/Å² by sliding its layers to another stacking."]}, "run_times": {"this_property": ["r²SCAN+rVV10 single point, 5 runs (6 atoms, 1,568 k-points): 19 to 36 s each on 16 vCPUs (AMD EPYC), summing to 2.2 min.", "r²SCAN+rVV10 single point, 4 runs (6 atoms, 196 k-points, cell with vacuum): from 12 s to 26 s (spin-polarised) on 4 vCPUs (AMD EPYC), summing to 76 s.", "r²SCAN+rVV10 relaxation in a fixed cell, 2 runs (6 atoms, 196 k-points, cell with vacuum, 4 steps): 9 to 10 s each on 16 vCPUs (AMD EPYC).", "r²SCAN+rVV10 single point with band energies (6 atoms, 196 k-points, bands at 115 k-points, cell with vacuum): 15 s on 16 vCPUs (AMD EPYC).", "Together these used 49 vCPU-minutes."]}}